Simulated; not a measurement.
{"formula": "Ba2Pd4AgSb3", "space_group": "P-4m2", "property": "surface energy and work function", "of": {"face": "(0 0 1)", "terminations": ["Pd, with AgSb at 1.34 Å beneath it as cut", "Ba, with Sb at 1.37 Å beneath it as cut"]}, "method": {"name": "r²SCAN on a slab", "program": "dft", "known_error": "In our r²SCAN tests, work functions were 0.2 eV too low on average and up to 0.7 (37 faces of 16 crystals), and five elements' mean surface energies within 21% of measurement; compounds' are untested."}, "notes": ["The surface stress is rough: in our test on one face of a metal, it went from 0.8 to 1.9 N/m with the mesh and the thickness.", "The cut breaks 17.8 Ba–Pd (3.60 Å), 8.9 Ba–Ag (3.56 Å), 8.9 Ba–Sb (3.56 Å) and 4.5 Pd–Sb (2.68 Å) bonds per nm², for the two new faces together.", "The slab's two sides differ, so its energy and stress are their means, and any pair of numbers is in the order of the terminations.", "The slab is bare and stoichiometric. A learned potential (PET-OMat) chose its cut and starting positions, from which r²SCAN relaxed it, with its middle held. A reconstruction may have been missed, and no other thickness was tried.", "The values leave out spin–orbit coupling."], "values": {"mean_surface_energy_J_per_m2": 0.97, "work_function_eV": [4.55, 1.69], "mean_tensile_surface_stress_averaged_over_directions_N_per_m": -0.2, "outer_atoms_move_out_from_slab_middle_A": [{"Pd": -0.27}, {"Ba": -0.24}]}, "structure": {"cell": {"a": 4.735, "c": 10.688}, "sites": [["Ba", "2g", 0, 0.5, 0.2516], ["Pd", "1a", 0, 0, 0], ["Pd", "1b", 0.5, 0.5, 0], ["Pd", "2g", 0, 0.5, 0.6256], ["Ag", "1c", 0.5, 0.5, 0.5], ["Sb", "1d", 0, 0, 0.5], ["Sb", "2g", 0, 0.5, 0.8763]], "relaxed_in": "r²SCAN", "starting_structure": "a calculated one from the Alexandria database", "slab": {"atoms": 10, "thickness_A": 10.7, "surface_cell": {"a": 4.74, "b": 4.74, "gamma": 90.0}}}, "ground_state": {"method": "r²SCAN", "program": "dft", "energy_above_hull_meV_per_atom": 0, "magnetic_order": "none"}, "notes_on_the_results": {"notes": ["Another cut of this face gives 0.92 J/m², as the mean of its two sides."]}, "run_times": {"this_property": ["The learned potential PET-OMat, first guess at the structure, which DFT may not use (10 atoms): 7 s on 4 vCPUs (AMD EPYC).", "The learned potential PET-OMat, screening and relaxations of candidate slabs, 3 runs (at most 112 atoms): from 27 s (1 face) to 3.6 min (13 faces) on 16 vCPUs, summing to 4.8 min.", "r²SCAN relaxation in a fixed cell, 4 runs (cell with vacuum): from 38 s (10 atoms, 64 k-points, 4 steps) to 3.8 min (40 atoms, 18 k-points, 7 steps) on 16 vCPUs (Intel Xeon), summing to 7.6 min.", "r²SCAN single point, 7 runs: from 25 s (10 atoms, 1,008 k-points) to 3.2 min (30 atoms, 72 k-points, cell with vacuum) on 16 vCPUs, summing to 10 min.", "r²SCAN single point (10 atoms, 144 k-points, cell with vacuum): 2.0 min on 4 vCPUs (Intel Xeon).", "Together these used 6.2 vCPU-hours.", "These runs were for 4 cuts of its faces together."]}}